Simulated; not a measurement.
{"formula": "Ba2SrCaPt", "space_group": "P4/mmm", "property": "optical response and colour of a metal", "method": {"name": "r²SCAN", "program": "dft", "known_error": "In our tests on 21 metals, its reflectance near 633 nm missed the measured one by 4 percentage points in the median, but by 19 to 28 in copper, TiN and AuAl₂, and in an earlier test by 38 in VN."}, "notes": ["The spectrum is that of independent particles, without local fields or spin–orbit coupling. The free electrons' damping isn't calculated, but taken as 0.1 eV. The transitions between bands are smeared by 0.1 eV, and their lifetimes, which would smooth peaks and dips, are left out.", "A reflectance is a flat surface's at normal incidence, and the colour is that of its mirror reflection in daylight. They and ε are means over polarisations. The film is free-standing and has that mean ε, and the sunlight is AM1.5G. The sphere is far smaller than the wavelength, and a value for a range is a mean over photon energy. The dip is the lowest clear local minimum from 390 to 750 nm, and its place is only rough.", "The lowest plasmon is taken as the first energy at which ε₁ rises through zero with an ε₂ under 2, or under 5 if that zero is sharp. The strongest peak of energy loss can lie far higher."], "structure": {"cell": {"a": 6.284, "c": 5.83}, "sites": [["Ba", "2e", 0, 0.5, 0.5], ["Sr", "1a", 0, 0, 0], ["Ca", "1c", 0.5, 0.5, 0], ["Pt", "1d", 0.5, 0.5, 0.5]], "relaxed_in": "r²SCAN", "starting_structure": "a calculated one from the Alexandria database"}, "values": {"unscreened_plasma_energy_of_free_electrons_eV": 2.71, "least_unscreened_plasma_energy_over_polarisations_eV": 2.6, "polarisation_of_plasmon_and_onset": "along c", "lowest_plasmon_eV": 5.14, "interband_onset_eV": null, "reflectance_percent": {"450 nm": 28, "550 nm": 58, "633 nm": 59, "650 nm": 58}, "permittivity_at_633_nm": {"ε1": -6.2, "ε2": 9.0}, "dip_in_reflectance": {"wavelength_nm": 460, "reflectance_percent": 27}, "interband_ε2": {"0.5 eV": 27, "0.75 eV": 29, "1 eV": 28, "1.25 eV": 19, "1.5 eV": 14, "2 eV": 8.3, "3 eV": 5.3, "5 eV": 2.3}, "plasmonic_quality_−ε1/ε2_at_633_nm": 0.68, "colour_CIELAB": {"L*": 79, "a*": -5, "b*": 30, "C*": 30}, "sunlight_absorbed_by_an_opaque_piece_percent": 46, "daylight_through_a_10_nm_film_percent": 56, "width_of_hyperbolic_range_eV": 0.0, "absorption_of_a_small_sphere_in_water_um2_per_um3": {"400 to 700 nm": 40, "700 to 1350 nm": 8.3}, "mean_interband_ε2_from_800_to_2500_nm": 23}, "ground_state": {"method": "r²SCAN", "program": "dft", "energy_above_hull_meV_per_atom": 57, "magnetic_order": "none"}, "notes_on_the_results": {"notes": ["The free electrons' plasma energy is 2.71 eV (2.6 across c and 2.9 along c). The plasmon is given for light polarised along c, where the crystal conducts best. That polarisation's ε₁ first rises through zero at 2.83 eV, but with an ε₂ of 3.8 that is too damped to count as a plasmon. With such a loss a zero counts only if its width is under a fifth of its energy, and this one's width is 1.74 eV. The lowest zero that is sharp, or has little loss, is the plasmon at 5.14 eV. By axis, the lowest plasmons are: 6.60 eV (a zero at 0.55 eV is too damped) across c and 5.14 eV (a zero at 2.83 eV is too damped) along c.", "Up to 8 eV, the mean ε₂ of the transitions between bands has a local peak of 6.3 at 3.2 eV. For light polarised along c, the ε₂ of the transitions between bands is already over 1 at 0.3 eV, the lowest energy that is looked at, so no onset is given. A clear window, in which it stays under 1 just above the plasmon, is looked for only where the plasmon lies under 5 eV.", "At 633 nm, depending on the polarisation, it reflects 61% across c and 53% along c, a contrast of 8 points.", "Between 0.5 and 5 eV, a small sphere of it in water absorbs with its most prominent peak at 2.42 eV, where its cross-section for each volume is 68 μm² per μm³ and ε is −2.9 + 3.0i for the polarisation that absorbs most. The sphere's plasmon needs ε₁ near −3.5 and a small ε₂.", "From 0.55 eV to 0.90 eV, ε₁ is negative for one polarisation and positive for another, and that is the widest of several such stretches. But to count as hyperbolic it has to be larger in size than ε₂ in both, and no such range is 0.05 eV wide. Within that stretch it comes nearest at 0.66 eV, where ε is 4.7 + 30i across c and −5.1 + 33i along c."]}, "run_times": {"this_property": ["r²SCAN single point with independent-particle optics (5 atoms, 250 k-points, 115 bands, k·p interpolation between the k-points): 57 s on 4 vCPUs (AMD EPYC)."]}}